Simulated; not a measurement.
{"formula": "MgGa2F6", "space_group": "C2/c", "property": "surface energy and band edges", "of": {"face": "(1 1 -1)", "termination": "F (out of MgF), with Mg (out of MgF) at 1.12 Å and 3 F at 1.36 Å beneath it as cut"}, "method": {"name": "r²SCAN on a slab, with HSE06 for the band edges that are marked so", "program": "dft", "known_error": "In our tests on ten faces, ionisation energies were on average 0.4 eV off in HSE06 and 0.8 in r²SCAN, and up to 1.1 and 1.7 too low (MgO), and seven faces' affinities 0.3 and 0.4 eV off on average, and up to 0.9 and 1.2; the surface energy is untested."}, "notes": ["The cut parts groups that share a corner in the crystal, and leaves the bridging F on only one of them. Such a face may bond again in a way that wasn't found, and lie much lower.", "The band edges are the crystal's own, and leave out the face's states in the gap.", "The cut isn't flat, but goes round some atoms.", "The cut breaks 6.2 Mg–F (1.91 to 1.98 Å) and 3.1 Ga–F (1.99 Å) bonds per nm², for the two new faces together.", "The slab is bare and stoichiometric. A learned potential (PET-OMat) chose its cut and starting positions, from which r²SCAN relaxed it, with its middle held. A reconstruction may have been missed.", "The remaining notes are on the crystal's structure and ground state.", "The gap of a halide in r²SCAN is typically 25 to 35% too narrow, by our tests."], "caution": "Some of these results are doubtful; see the notes after them.", "structure": {"cell": {"a": 14.143, "b": 8.309, "c": 4.735, "beta": 107.28}, "sites": [["Mg", "4e", 0, 0.121, 0.25], ["Ga", "8f", 0.1977, 0.151, 0.8464], ["F", "8f", 0.0816, 0.0764, 0.9839], ["F", "8f", 0.095, 0.2447, 0.5397], ["F", "8f", 0.2571, 0.4413, 0.4581]], "relaxed_in": "r²SCAN", "starting_structure": "a calculated one from the Alexandria database", "slab": {"atoms": 90, "thickness_A": 20.6, "surface_cell": {"a": 8.2, "b": 8.35, "gamma": 70.6}}}, "values": {"surface_energy_J_per_m2": 0.35, "ionisation_energy_eV": 8.21, "electron_affinity_eV": 3.56, "ionisation_energy_hse06_eV": 8.74, "electron_affinity_hse06_eV": 3.28, "gap_at_face_eV": 4.5, "filled_surface_states_above_valence_top_eV": 0.16, "tensile_surface_stress_averaged_over_directions_N_per_m": 0.2, "outer_atoms_move_out_from_slab_middle_A": {"F": 0.12}}, "ground_state": {"method": "r²SCAN", "program": "dft", "energy_above_hull_meV_per_atom": 94, "magnetic_order": "none"}, "notes_on_the_results": {"notes": ["Relaxing forms new Mg–F bonds of 1.96 Å in place of severed ones.", "It moves F atoms by up to 1.7 Å, so the values are of a face that has rearranged, and may no longer end as it was cut.", "The surface stress isn't converged with thickness: a thinner slab gives 0.6 N/m.", "Another cut of this face gives 0.44 J/m²."]}, "run_times": {"this_property": ["The learned potential PET-OMat, first guess at the structure, which DFT may not use (18 atoms): 12 s on 4 vCPUs (AMD EPYC).", "The learned potential PET-OMat, screening and relaxations of candidate slabs, 3 runs (at most 128 atoms): from 3.6 min (1 face) to 8.6 min (14 faces) on 16 vCPUs (AMD EPYC), summing to 17 min.", "r²SCAN relaxation in a fixed cell, 10 runs (cell with vacuum): from 35 s (54 atoms, 4 k-points, 6 steps) to 75 s (54 atoms, 4 k-points, 17 steps) on 16 vCPUs (Intel Xeon), summing to 8.7 min.", "r²SCAN single point, 14 runs (cell with vacuum): from 16 s (54 atoms, 4 k-points) to 1.9 min (90 atoms, 9 k-points) on 16 vCPUs (Intel Xeon), summing to 8.8 min.", "r²SCAN single point, 4 runs: from 18 s (18 atoms, 54 k-points) to 24 s (54 atoms, 3 k-points, cell with vacuum) on 4 vCPUs (Intel Xeon), summing to 84 s.", "r²SCAN single point with band energies, 5 runs (90 atoms, cell with vacuum): from 1.9 min (9 k-points, bands at 20 k-points) to 2.4 min (9 k-points, bands at 17 k-points) on 16 vCPUs (Intel Xeon), summing to 10 min.", "r²SCAN single point with band energies, 2 runs (18 atoms, bands at 1 k-point): 12 s (30 k-points) and 12 s (36 k-points) on 4 vCPUs (Intel Xeon).", "HSE06 single point with band energies (18 atoms, 30 k-points, bands at 2 k-points): 29 s on 16 vCPUs (Intel Xeon).", "HSE06 single point, 5 runs (54 atoms, cell with vacuum): from 88 s to 2.8 min (both of those: 4 k-points) on 16 vCPUs (Intel Xeon), summing to 10 min.", "Together these used 15 vCPU-hours.", "These runs were for 5 cuts of its faces together."]}}